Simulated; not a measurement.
{"formula": "Rb2Mg(SeO4)2·6H2O", "space_group": "P2_1/c", "property": "electric field gradients and quadrupole couplings", "method": {"name": "r²SCAN", "program": "dft", "known_error": "In our tests on 74 crystals, 83 quadrupole couplings of various elements lay typically 10% from the measured ones, and within 25% four times in five, though small ones can be far off."}, "notes": ["The gradients are for atoms at rest. Vzz is the tensor's principal value of largest size. A coupling is the size of eQVzz/h, for the isotope's tabulated quadrupole moment Q (Stone, IAEA, INDC(NDS)-0833, 2021). A site's number counts its element's sites in the structure's order.", "Our tests had no ²H. Where water or a CH₃, NH₃ or NH₄ group turns, a measured coupling is an average, and can be far smaller.", "The remaining notes are on the crystal's structure and ground state.", "The gap in r²SCAN is typically 20 to 30% too narrow, by our tests."], "caution": "Some of these results are doubtful; see the notes after them.", "values": {"sites": {"Rb": {"Vzz_1e21_V_per_m2": 2.06, "asymmetry": 0.75, "isotope": "87Rb", "quadrupole_coupling_size_MHz": 6.65, "highest_NQR_line_MHz": 3.63}, "Mg": {"Vzz_1e21_V_per_m2": -0.98, "asymmetry": 0.37, "Vzz_axis": "towards a neighbouring O", "isotope": "25Mg", "quadrupole_coupling_size_MHz": 4.72, "highest_NQR_line_MHz": 1.38}, "H1": {"Vzz_1e21_V_per_m2": 3.27, "asymmetry": 0.11, "isotope": "2H", "quadrupole_coupling_size_MHz": 0.226, "highest_NQR_line_MHz": 0.176}, "H2": {"Vzz_1e21_V_per_m2": 3.23, "asymmetry": 0.12, "isotope": "2H", "quadrupole_coupling_size_MHz": 0.223, "highest_NQR_line_MHz": 0.174}, "H3": {"Vzz_1e21_V_per_m2": 3.48, "asymmetry": 0.11, "isotope": "2H", "quadrupole_coupling_size_MHz": 0.241, "highest_NQR_line_MHz": 0.187}, "H4": {"Vzz_1e21_V_per_m2": 3.29, "asymmetry": 0.12, "isotope": "2H", "quadrupole_coupling_size_MHz": 0.227, "highest_NQR_line_MHz": 0.177}, "H5": {"Vzz_1e21_V_per_m2": 3.29, "asymmetry": 0.13, "isotope": "2H", "quadrupole_coupling_size_MHz": 0.228, "highest_NQR_line_MHz": 0.178}, "H6": {"Vzz_1e21_V_per_m2": 3.37, "asymmetry": 0.13, "isotope": "2H", "quadrupole_coupling_size_MHz": 0.233, "highest_NQR_line_MHz": 0.182}, "Se": {"Vzz_1e21_V_per_m2": -1.51, "asymmetry": 0.75}, "O1": {"Vzz_1e21_V_per_m2": -12.8, "asymmetry": 0.8, "isotope": "17O", "quadrupole_coupling_size_MHz": 7.92, "highest_NQR_line_MHz": 2.17}, "O2": {"Vzz_1e21_V_per_m2": 17.0, "asymmetry": 0.09, "isotope": "17O", "quadrupole_coupling_size_MHz": 10.5, "highest_NQR_line_MHz": 3.16}, "O3": {"Vzz_1e21_V_per_m2": -13.0, "asymmetry": 0.83, "isotope": "17O", "quadrupole_coupling_size_MHz": 8.05, "highest_NQR_line_MHz": 2.19}, "O4": {"Vzz_1e21_V_per_m2": 17.3, "asymmetry": 0.05, "isotope": "17O", "quadrupole_coupling_size_MHz": 10.7, "highest_NQR_line_MHz": 3.21}, "O5": {"Vzz_1e21_V_per_m2": -13.3, "asymmetry": 0.74, "isotope": "17O", "quadrupole_coupling_size_MHz": 8.23, "highest_NQR_line_MHz": 2.27}, "O6": {"Vzz_1e21_V_per_m2": 16.9, "asymmetry": 0.09, "isotope": "17O", "quadrupole_coupling_size_MHz": 10.5, "highest_NQR_line_MHz": 3.13}, "O7": {"Vzz_1e21_V_per_m2": 16.9, "asymmetry": 0.07, "isotope": "17O", "quadrupole_coupling_size_MHz": 10.5, "highest_NQR_line_MHz": 3.14}}}, "structure": {"cell": {"a": 6.348, "b": 12.575, "c": 9.351, "beta": 104.97}, "sites": [["Rb", "4e", 0.3382, 0.1559, 0.6322], ["Mg", "2a", 0, 0, 0], ["H", "4e", -0.0057, 0.1841, 0.8534], ["H", "4e", 0.0737, 0.5949, 0.7664], ["H", "4e", 0.0927, 0.1255, 0.2401], ["H", "4e", 0.3153, 0.0884, 0.2091], ["H", "4e", 0.3294, 0.6385, 0.5258], ["H", "4e", 0.3374, 0.5575, 0.401], ["Se", "4e", 0.2721, 0.6373, 0.0956], ["O", "4e", 0.0195, 0.109, 0.8336], ["O", "4e", 0.0406, 0.68, 0.1258], ["O", "4e", 0.1632, 0.1078, 0.1616], ["O", "4e", 0.2256, 0.5675, 0.9423], ["O", "4e", 0.2889, 0.5656, 0.4918], ["O", "4e", 0.403, 0.5606, 0.2335], ["O", "4e", 0.431, 0.7395, 0.0867]], "relaxed_in": "r²SCAN", "starting_structure": "a measured one from the Crystallography Open Database"}, "ground_state": {"method": "r²SCAN", "program": "dft", "energy_above_hull_meV_per_atom": 0, "magnetic_order": "none"}, "notes_on_the_results": {"notes": ["Where the asymmetry is near 1, Vzz's sign and axis say little."]}, "run_times": {"this_property": ["r²SCAN single point with electric field gradients (62 atoms, 63 k-points): 22 s on 16 vCPUs (AMD EPYC)."]}}